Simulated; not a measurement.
{"formula": "MoCo2Ru", "space_group": "Pmm2", "property": "magnetic ground state among collinear orders", "method": {"name": "r²SCAN", "program": "dft", "known_error": "On metals of V to Ni other than oxides and halides in our tests, it told rightly whether a magnet has a net moment or is an antiferromagnet in 82 of 96, made strong magnets' net moments 14% too large on average, and gave moments to 13 of 22 that have no magnetic order. Its competing phases and elements may have used any of our builds. Put on one zero, their energies agreed within 0.13 meV per atom in nine of ten, but about one magnetic run in fifty ended in another state."}, "notes": ["The moments are spins alone, and a site's is that within a sphere whose radius is about 0.4 of its atom's shortest bond.", "A label such as Co1 counts that element's sites, in the structure's order.", "r²SCAN puts the magnetic metals Cr, Fe and Co too low in energy beside many of their compounds, so one that has been made can seem unstable, most of all where that element is among its competing phases.", "Plain r²SCAN's moments in the antiferromagnetic metals that we tested were about right where the measured ones are large, but 1 to 2 μB too high where those are about 2 μB or less. Plain r²SCAN also gives moments, small or large, to many metals that have no magnetic order."], "caution": "Some of these results are doubtful; see the notes after them.", "values": {"magnetic_order": "antiferromagnetic", "kind_of_order_is_decided_in_this_method": true, "net_moment_μB_per_formula_unit": 0.0, "site_moments_μB": {"Co1": [1.46, -1.46], "Co2": [1.34, -1.34]}, "list_of_orders": [{"order": "the ground state's order (spins opposed in all of the Co1–Co2 pairs at 2.54 Å, all of the Co1–Co1 pairs at 2.67 Å, all of the Co1–Co2 pairs at 3.66 Å and none at 3.69 Å)", "energy_meV_per_magnetic_atom": -26}, {"order": "spins opposed in all of the Co1–Co2 pairs at 2.54 Å, all of the Co1–Co1 pairs at 2.67 Å, none of the Co1–Co2 pairs at 3.66 Å and none at 3.69 Å", "energy_meV_per_magnetic_atom": -19.7}, {"order": "spins opposed in all of the Co1–Co2 pairs at 2.54 Å, none of the Co1–Co1 pairs at 2.67 Å, none of the Co1–Co2 pairs at 3.66 Å and all at 3.69 Å", "energy_meV_per_magnetic_atom": -18.7}, {"order": "spins opposed in all of the Co1–Co2 pairs at 2.54 Å, none of the Co1–Co1 pairs at 2.67 Å, all of the Co1–Co2 pairs at 3.66 Å and all at 3.69 Å", "energy_meV_per_magnetic_atom": 0}]}, "structure": {"cell": {"a": 2.678, "b": 4.192, "c": 4.465}, "sites": [["Mo", "1a", 0, 0, 0], ["Co", "1c", 0.5, 0, 0.4989], ["Co", "1d", 0.5, 0.5, 0.1673], ["Ru", "1b", 0, 0.5, 0.6463]], "relaxed_in": "r²SCAN", "starting_structure": "a calculated one from the Alexandria database"}, "ground_state": {"method": "r²SCAN", "program": "dft", "energy_above_hull_meV_per_atom": 138}, "notes_on_the_results": {"notes": ["By their coarse meshes of k-points, the list's energies can be several meV off.", "Spins are opposed in all of the Co1–Co2 pairs at 2.57 Å and in all of the Co1–Co1 pairs at 2.68 Å. The spins form alternating (120) layers, 1.7 Å apart.", "This is the lowest state found from 13 collinear starts. The list's distances and energies, per Co, are from rougher runs with fewer k-points, on the structure relaxed from parallel spins. With the two compared states relaxed and with the full k-points, this state lies 28 meV per Co below the state that parallel spins led to. Some spins of a parallel start turned over by themselves, so there is no relaxed parallel state to compare with. The list leaves out further states, from −4.8 up."]}}